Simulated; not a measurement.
{"formula": "CoPt2Zn", "space_group": "I4/mmm", "property": "magnetic ground state among collinear orders", "method": {"name": "r²SCAN", "program": "dft", "known_error": "On metals of V to Ni other than oxides and halides in our tests, it told rightly whether a magnet has a net moment or is an antiferromagnet in 82 of 96, made strong magnets' net moments 14% too large on average, and gave moments to 13 of 22 that have no magnetic order. Its competing phases and elements may have used any of our builds. Put on one zero, their energies agreed within 0.13 meV per atom in nine of ten, but about one magnetic run in fifty ended in another state."}, "notes": ["The moments are spins alone, and a site's is that within a sphere whose radius is about 0.4 of its atom's shortest bond.", "The values with spin–orbit coupling rest on a further run, with no atom moved and the spins started along c. All the others leave it out.", "Moments that are too large can reverse the polarisation's sign, as they do in iron.", "r²SCAN puts the magnetic metals Cr, Fe and Co too low in energy beside many of their compounds, so one that has been made can seem unstable, most of all where that element is among its competing phases.", "In our tests r²SCAN made most magnetic metals' net moments too large, a few by over half. A weak moment can be several times too large, and even a large one may not be real."], "caution": "Some of these results are doubtful; see the notes after them.", "structure": {"cell": {"a": 3.941, "c": 7.132}, "sites": [["Co", "2a", 0, 0, 0], ["Pt", "4d", 0, 0.5, 0.25], ["Zn", "2b", 0, 0, 0.5]], "relaxed_in": "r²SCAN", "starting_structure": "a calculated one from the Alexandria database"}, "values": {"magnetic_order": "ferromagnetic", "kind_of_order_is_decided_in_this_method": true, "net_moment_μB_per_formula_unit": 2.35, "magnetisation_T": 0.49, "site_moments_μB": {"Co": 2.13, "Pt": 0.18}, "spin_polarisation_at_fermi_level_percent": -30, "with_spin_orbit": {"sizes_of_spin_moments_μB": {"Co": 2.11, "Pt": 0.18}, "net_spin_moment_μB_per_formula_unit": 2.33}, "without_it_on_the_same_k_points": {"sizes_of_spin_moments_μB": {"Co": 2.13, "Pt": 0.18}, "net_spin_moment_μB_per_formula_unit": 2.36}, "list_of_orders": [{"order": "parallel spins", "energy_meV_per_magnetic_atom": 0}, {"order": "spins opposed in half of the Co–Co pairs at 3.94 Å, 3/4 at 4.53 Å and none at 7.14 Å", "energy_meV_per_magnetic_atom": 25}, {"order": "spins opposed in none of the Co–Co pairs at 3.94 Å, all at 4.53 Å and none at 7.14 Å", "energy_meV_per_magnetic_atom": 28}, {"order": "spins opposed in all of the Co–Co pairs at 3.94 Å, half at 4.53 Å and none at 7.14 Å", "energy_meV_per_magnetic_atom": 31}]}, "ground_state": {"method": "r²SCAN", "program": "dft", "energy_above_hull_meV_per_atom": 27}, "notes_on_the_results": {"notes": ["By their coarse meshes of k-points, the list's energies can be several meV off.", "The polarisation is averaged over about 0.1 eV, and is negative since it favours the minority spin.", "This is the lowest state found from nine collinear starts. The list's distances and energies, per Co, are from rougher runs with fewer k-points, on the structure relaxed from parallel spins. With the two compared states relaxed and with the full k-points, the best other state of short period (spins opposed in none of the pairs at 3.94 Å, all at 4.53 Å and none at 7.14 Å) lies 31 meV per Co higher. An order that turns over less often, as with two layers up and two down, or unevenly, as with one spin in four, lies closer to parallel spins, at +25 meV per Co in the rougher runs, but isn't counted as the best other state. The list leaves out further states, from +39 up."]}}